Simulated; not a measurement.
{"formula": "KMnSe2", "space_group": "P-1", "property": "refractive index and optical absorption", "method": {"name": "r²SCAN+rVV10 by independent particles, moved to HSE06's gap, without excitons, local fields, phonons or spin–orbit coupling", "program": "dft", "known_error": "We have no test on magnets, and in our tests on 54 other crystals with direct gaps over 1.2 eV, it missed the refractive index measured below the gap by 3% on average."}, "notes": ["HSE06 can hold up moments and open a false gap in a compound that is really a metal, as many with one d electron or a mixed valence are.", "The onsets share the error of HSE06's gap. In our tests on 44 magnetic insulators of 3d metals, HSE06 missed the measured gap, mostly an edge of absorption, by 0.7 eV on average, and was usually too wide.", "The remaining notes are on the crystal's structure and ground state.", "Without a U, the gap in r²SCAN+rVV10 of a compound with moments on an open d shell can be several times too narrow.", "r²SCAN+rVV10 can choose the wrong magnetic order, or give one to a crystal that really has none."], "caution": "Some of these results are doubtful; see the notes after them.", "values": {"refractive_index_at_long_wavelengths": 2.58, "electronic_permittivity": 6.67, "refractive_index_at_589_nm": 2.56, "refractive_index_at_589_nm_by_polarisation": {"at 39° from b": 2.0, "at 50° from c": 2.73, "at 17° from a": 2.9}, "birefringence_at_long_wavelengths": 0.641, "birefringence_at_589_nm": 0.899, "abbe_number": null, "onset_of_direct_absorption_at_1_per_μm_eV": 1.1, "onset_above_band_gap_eV": 0.17, "onset_of_direct_absorption_at_10_per_μm_eV": 1.31, "direct_absorption_at_589_nm_per_μm": 7.7, "efficiency_of_an_ideal_solar_cell_0.5_μm_thick_by_direct_absorption_percent": 26.2}, "structure": {"cell": {"a": 6.135, "b": 6.511, "c": 6.685, "alpha": 102.49, "beta": 105.44, "gamma": 109.48}, "sites": [["K", "2i", 0.2111, 0.3791, 0.1778], ["Mn", "2i", 0.2466, 0.9879, 0.5129], ["Se", "2i", 0.1649, 0.315, 0.6599], ["Se", "2i", 0.37, 0.9251, 0.2015]], "relaxed_in": "r²SCAN+rVV10", "starting_structure": "a guess, made by putting other elements into another crystal's structure, and relaxing or resizing it with learned potentials"}, "ground_state": {"method": "r²SCAN+rVV10", "program": "dft", "energy_above_hull_meV_per_atom": 84, "magnetic_order": "antiferromagnetic"}, "notes_on_the_results": {"notes": ["Every transition is moved up by 0.56 eV, which makes the least direct gap 1.10 eV, as in HSE06. The band gap in HSE06 is 0.94 eV, and without phonons nothing is absorbed between the two.", "The transition across r²SCAN+rVV10's least direct gap is weak: its Kane energy 2|p|²/m is 0.03 eV, as a mean over polarisations. The first transition at that point whose mean Kane energy is 1 eV or more lies 1.66 eV higher.", "The polarisations' onsets lie close together: their spread, from where one reaches 1 per μm to where all do, is 0.03 eV.", "Up to 8 eV, the mean ε₂, smoothed by 0.1 eV, has 5 peaks, of which the lowest in energy and the most prominent are 4.2 at 1.3 eV, 4.3 at 2.6 eV, 4.8 at 3.5 eV and 5.3 at 4.1 eV.", "Light of 589 nm lies above the direct gap, so the index there is the real part of a complex one, which we haven't tested and which can change fast with the wavelength. The mean index rises by 0.4737 from 656 to 486 nm, for an Abbe number of 3.3, which doesn't count, since the crystal absorbs at or near those wavelengths.", "Sunlight (AM1.5G) offers 51.6 mA/cm² above the band gap of 0.94 eV, of which a film 500 nm thick on a mirror, with no reflection at its front, absorbs 44.1 by direct transitions. With only the radiative loss of a perfect absorber with that gap, a film's efficiency would be 26.2%. That is as uncertain as the absorption near the edge.", "The shift exceeds the gap that it corrects, so the strength of the absorption near the edge is uncertain. Where that absorption is strong, the index is uncertain too, even at long wavelengths. In a magnet one shift for all transitions is crude, and those within an ion's own shell, which colour many such crystals, are missing.", "The remaining notes are on the crystal's structure and ground state.", "The crystal's relaxation began in space group C2/c with 8 atoms in the primitive cell, and didn't keep that symmetry."]}, "run_times": {"this_property": ["HSE06 single point with band energies, 2 runs (16 atoms, 18 k-points, bands at 11 k-points, spin-polarised): 85 to 91 s each on 16 vCPUs (Intel Xeon).", "PBEsol+U single point, 2 runs (16 atoms, 9 k-points, spin-polarised): 13 to 14 s each on 4 vCPUs (Intel Xeon).", "PBEsol+U search for the lowest filling of the orbitals (16 atoms, 9 k-points, spin-polarised, light settings): 30 s on 4 vCPUs (Intel Xeon).", "r²SCAN+rVV10 single point with independent-particle optics (16 atoms, 240 k-points, 213 bands, k·p interpolation between the k-points, spin-polarised): 4.0 min on 16 vCPUs (Intel Xeon).", "r²SCAN+rVV10 single point with independent-particle optics (16 atoms, 240 k-points, 1 k-point for the optics, 46 empty bands, spin-polarised): 2.3 min on 16 vCPUs (Intel Xeon).", "Together these used 2.5 vCPU-hours."]}}